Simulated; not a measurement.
{"formula": "Na6CdCl8", "space_group": "Fm-3m", "property": "point defect", "of": {"defect": "Na vacancy"}, "method": {"name": "HSE06 supercell at one k-point, with the atoms held where r²SCAN left them after a search in PBEsol, and corrected for its size", "program": "VASP 6.6.1, with our DFT code for the band gap and the permittivities, and pydefect 0.10.1 for the correction", "known_error": "This sort of defect wasn't checked systematically, but donors' levels deeper than 0.1 eV were 0.3 eV from measured ones on average, and anion vacancies' 0.5 eV; it binds localised holes less deeply than our study in r²SCAN, by up to 2 eV in the widest gaps."}, "notes": ["Only the nearest neighbours are listed, so longer bonds may be left out.", "The remaining notes are on the crystal's structure and ground state.", "The gap of a halide in r²SCAN is typically 25 to 35% too narrow, by our tests."], "caution": "Some of these results are doubtful; see the notes after them.", "structure": {"cell": {"a": 11.217}, "sites": [["Na", "24d", 0, 0.25, 0.25], ["Cd", "4a", 0, 0, 0], ["Cl", "8c", 0.25, 0.25, 0.25], ["Cl", "24e", 0.2361, 0, 0]], "relaxed_in": "r²SCAN", "starting_structure": "a calculated one from the Materials Project"}, "values": {"host_band_gap_eV": 5.6, "stable_charges": [1, -1], "further_charges_may_be_stable": true, "transition_levels": [{"charges": "+1/-1", "above_valence_band_eV": 0.88, "below_conduction_band_eV": 4.72}]}, "ground_state": {"method": "r²SCAN", "program": "our DFT code", "energy_above_hull_meV_per_atom": 0, "magnetic_order": "none"}, "notes_on_the_results": {"notes": ["Charges from +3 to −1 were calculated, in a supercell of 60 atoms whose images lie 11.2 Å apart. There, at one mean-value k-point, away from Γ, VASP relaxed 17 defect structures with PBEsol, and then, with r²SCAN, the best at each charge that the defect held. A relaxation stops, often at its first step in the second functional, once it is predicted to gain under 4 meV more in the first or 8 meV in the second, and that gain is counted. One that runs out of steps may have up to 50 meV left. The size correction (after Kumagai and Oba) uses a static permittivity of 5.4.", "VASP then ran HSE06 on three of the defect's structures and on the perfect cell, with the atoms held. Those are the states that were stable in r²SCAN or might become so, and the hybrid hasn't tested any other charge. The valence-band top is the perfect cell's highest level, moved by r²SCAN's step from its k-point to the true top, and the gap of 5.6 eV is HSE06's by our DFT code.", "As the Fermi level rises through the gap, the defect's charge goes from +1 to −1. (+1/−1) lies 0.88 eV above the valence-band top and 4.72 eV below the conduction-band bottom. It takes more than one electron at once (negative U), and there the charge 0 lies 0.20 eV higher.", "Counting from the valence-band top, the study from r²SCAN's energies, in the same gap, has (0/−1) at 1.69 eV. That study's energy at a charge of 0 isn't plain r²SCAN's, whose self-interaction tends to spread a carrier. The trapped hole's energy is taken from its orbital, as calculated in the same structure without that carrier.", "At a charge of −1, its 6 nearest Cl (at first 2.81 Å away) move about 0.1 Å outwards. At a charge of +1, one Cl atom nearby moves 1.1 Å towards the site, and then has 1 Cl at 1.96 Å, while one other Cl atom moves 1.1 Å towards the site.", "With self-interaction taken out, the study in r²SCAN traps a hole 1.69 eV from the valence-band top, at a charge of 0. Methods can differ by half an eV or more on such a carrier, even on one structure.", "No starting structure put a second hole into the first one's distortion, so a state with two may lie lower than any here, which would deepen its level or add one.", "HSE06 often makes so wide a gap too narrow, by a few tenths of an eV or, in the widest, by over 2 eV, so levels may lie further from one edge or both than is given, and one just inside the true gap may be missed."]}, "run_times": {"this_property": ["Our DFT code, r²SCAN single point (15 atoms, 3×3×3 k-mesh): 8 s on 4 vCPUs (AMD EPYC).", "Our DFT code, HSE06 single point (15 atoms, 16 k-points): 18 s on 16 vCPUs (AMD EPYC).", "Our DFT code, r²SCAN single point with band energies (15 atoms, 4×4×4 k-mesh, bands at 4 k-points): 8 s on 4 vCPUs (AMD EPYC).", "Our DFT code, r²SCAN DFPT Γ-point phonons, permittivity and Born charges with their ground state (15 atoms, 3×3×3 k-mesh, further k-points of its own for the field's response): 25 s on 16 vCPUs (AMD EPYC).", "pydefect, finite-size charge corrections, 24 runs: 2 to 4 s each on 4 vCPUs, summing to 61 s.", "Its runs, timed or not, include those on the perfect crystal, and the semilocal search for the defect's structures."]}}